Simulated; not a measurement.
{"formula": "Sr2Sc2Ge2O", "space_group": "I4/mmm", "property": "relaxed structure and formation energy", "method": {"name": "r²SCAN", "program": "dft", "known_error": "On alloys and other crystals with few anions or none in our tests, it missed measured formation enthalpies by 0.05 eV per atom and volumes by 1.5% on average. Its competing phases and elements may have used one too. Put on one zero, their energies agreed within 0.13 meV per atom in nine of ten, but about one magnetic run in fifty ended in another state."}, "notes": ["A learned potential took the relaxation's first steps, and DFT finished it. No distortion of lower symmetry was looked for, except any that an order of spins or orbitals brings, so the crystal may be unstable against one.", "The hull is built from a list of measured and predicted phases of these elements, in the same method. Most of those were relaxed by a learned potential and then loosely by DFT, which in a few left the potential's cell as it was.", "In our tests the cohesive energies of 22 transition metals missed by 0.4 eV per atom on average, and a compound carries its elements' errors in proportion.", "Our list of phases has no other structure of this formula, so none was compared."], "caution": "Some of these results are doubtful; see the notes after them.", "values": {"formation_energy_eV_per_atom": -1.593, "energy_above_hull_meV_per_atom": 0, "cohesive_energy_eV_per_atom": 4.77, "band_gap_eV": 0.0, "states_at_fermi_level_per_eV_per_atom": 0.05, "unenhanced_sommerfeld_coefficient_mJ_per_K2_per_mol_of_atoms": 0.11, "density_g_per_cm3": 4.48, "volume_Å3_per_atom": 22.59, "magnetic_order": "none", "dimensions_of_bonding": 3, "is_polar": false, "nearest_neighbours_Å": {"Sc–O": 2.2, "Sr–O": 2.79, "Sc–Ge": 2.92}, "neighbours": {"Sr": "1 O at 2.79 Å and 5 Ge (4 at 3.23 and 1 at 3.48 Å)", "Sc": "2 O at 2.20 Å (180° apart), 4 Ge at 2.92 Å and 4 Sc at 3.11 Å", "Ge": "4 Sc at 2.92 Å and 5 Sr (4 at 3.23 and 1 at 3.48 Å)", "O": "4 Sc at 2.20 Å and 2 Sr at 2.79 Å [OSc₄Sr₂ octahedron]"}, "shortest_distances_of_other_pairs_Å": {"Sr–Sc": 3.55, "Ge–Ge": 3.84}, "lowest_mixture_of_other_formulas": [{"formula": "Sr2Ge", "space_group": "Pnma", "share_of_atoms": 0.396, "formation_energy_eV_per_atom": -0.649, "structure_is_from": "the Materials Project"}, {"formula": "Sc5Ge3O", "space_group": "P6_3/mcm", "share_of_atoms": 0.396, "formation_energy_eV_per_atom": -1.495, "structure_is_by_analogy": true}, {"formula": "Sc2O3", "space_group": "Ia-3", "share_of_atoms": 0.165, "formation_energy_eV_per_atom": -3.857, "structure_is_from": "the Materials Project"}, {"formula": "SrGe", "space_group": "Cmcm", "share_of_atoms": 0.044, "formation_energy_eV_per_atom": -0.721, "structure_is_from": "the Materials Project"}], "energy_above_that_mixture_meV_per_atom": -78}, "structure": {"cell": {"a": 4.396, "c": 16.364}, "sites": [["Sr", "4e", 0, 0, 0.1702], ["Sc", "4c", 0, 0.5, 0], ["Ge", "4e", 0, 0, 0.3827], ["O", "2a", 0, 0, 0]], "relaxed_in": "r²SCAN", "before_relaxation": {"source": "a calculated one from the Alexandria database", "space_group": "I4/mmm", "cell": {"a": 4.415, "c": 16.478}, "sites": [["Sr", "4e", 0, 0, 0.1702], ["Sc", "4c", 0, 0.5, 0], ["Ge", "4e", 0, 0, 0.3825], ["O", "2a", 0, 0, 0]]}}, "notes_on_the_results": {"notes": ["The states at the Fermi level are averaged over about 0.1 eV. Its bands overlap so little that this average may be what gives it most of them, so they and the Sommerfeld coefficient are only rough.", "The formation energy is relative to fcc Sr (ferromagnetic in r²SCAN, unlike the real metal; the moments lower it by about 8 meV per atom), hcp Sc (ferromagnetic in r²SCAN, unlike the real metal; the moments lower it by about 40 meV per atom), diamond Ge and O₂ molecules.", "The relaxed crystal is itself among the listed phases, one from Alexandria.", "No moments survive from a start with parallel spins.", "It has no gap, as the valence and conduction bands overlap, by at least 0.17 eV.", "Its bands, in r²SCAN, touch or overlap only slightly, and that functional can close a real gap."]}, "run_times": {"relaxation_and_ground_state": ["The learned potential PET-MAD, first guess at the structure, which DFT may not use (7 atoms): 13 s on 4 vCPUs (AMD EPYC).", "r²SCAN single point, 4 runs (7 atoms): from 9 s (75 k-points, spin-polarised) to 19 s (243 k-points, spin-polarised, light settings) on 4 vCPUs (AMD EPYC), summing to 53 s.", "r²SCAN relaxation (7 atoms, 243 k-points, 6 steps): 17 s on 4 vCPUs (AMD EPYC).", "r²SCAN single point with band energies, 3 runs (7 atoms, 400 k-points): from 11 s (bands at 23 k-points) to 17 s (bands at 157 k-points) on 4 vCPUs (AMD EPYC), summing to 39 s.", "r²SCAN single point with band energies (7 atoms, 400 k-points, bands at 546 k-points): 16 s on 16 vCPUs (AMD EPYC).", "Together these used 12 vCPU-minutes."]}}